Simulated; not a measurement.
{"property": "XPS core-level shifts at a defect", "host": "α-Al₂O₃", "formula": "Al2O3", "space_group": "R-3c", "defect": "Zr on a site of Al next to Zr on a site of Al", "symbol": "Zr_Al–Zr_Al(0)", "charge": 0, "series": ["Core-level shifts of Zr in α-Al₂O₃", "Core-level shifts of the host's atoms around a guest on a site of Al next to Zr on a site of Al in α-Al₂O₃"], "method": "Every value is calculated by DFT, and not measured, in the plane-wave PAW program VASP 6.6.1. The cell has 190 sites, on a lattice from r²SCAN in our DFT code, with one mean-value k-point, a cutoff of 410 eV and the PAW files Al_GW, O and Zr_sv. The start is the lowest state of this charge in an earlier search of many sites, shapes and spins, in r²SCAN and HSE06. Its relaxation is in the meta-GGA r²SCAN, as a closed shell. That state's bonds, charges and core levels are used to choose at most three atoms, within 5.5 Å of the defect. On that structure, r²SCAN, the screened hybrid HSE06 and the GGA PBEsol give each one's binding energy as the difference of two total energies (ΔSCF), without and with a whole core hole. Its electron leaves the cell, the valence electrons relax, and the atoms and the other core electrons are held. The hole has no spin, and there is no spin–orbit coupling. Such an energy holds a constant of the PAW file, so only its shift is given, from a reference in the same supercell. Our own code aligns each cell with the perfect one by its far atoms' core levels, and takes out the potential of a charged defect's images, as Kumagai and Oba's point charges (Phys. Rev. B 89, 195205) in the crystal's calculated static permittivity. Bader charges are from critic2, with the smooth valence density summed in the whole density's basins, so they can differ from all-electron ones. The warm-ups start from neutral atoms' density, which in a charged cell draws a harmless warning from VASP's mixer (BRMIX).", "definitions": "A positive shift is to a higher binding energy. It's that between two peaks of one sample, with one Fermi level, in the limit of few defects. A defect that moves the Fermi level also moves all the peaks together, which isn't counted. A charged defect's own potential is counted, with no screening by free carriers or by a nearby defect of the other sign. The initial-state part is from the Kohn–Sham core level in the ground state, and the screening part is the rest, which is negative where the electrons screen the hole better than at the reference. The final state is the one that an SCF with a closed shell reached, and there are no satellites, widths or intensities. Few atoms lie beside a dilute defect, so a shift doesn't show that its peak could be seen. A small v is a vacancy.", "lab_check": "This method missed its lab check, whose mark was a mean miss of 25%. On 36 shifts of a host's atom with one or two known bonds changed, r²SCAN's mean miss was 0.63 eV, or 56% of the measured shifts' mean size (59% in HSE06 and 52% in PBEsol). Of the 34 that were measured at 0.3 eV or more, it gave 33 the right sign and 1 almost no shift, but it gave the smaller shift of Si–H in silicon the wrong sign. All are lines of O, C, Si, Ge or As, so no metal's line was checked, and none was measured at a lone defect in a bulk crystal. They are of the same bond at a surface, at an interface or in a film, where its strain, screening and charge differ. Our shift was too large in 13 of the 14 where our defect was charged (mostly O–H), and too small in 15 of the 22 where it was neutral. On 6 shifts between two forms of a guest, mostly in heavily doped or implanted samples, r²SCAN's mean miss was 2.55 eV (89%), with every sign right. Most of that miss is from two shifts in SiO₂ between forms of opposite charge, which it made about 2.5 times too large.", "known_error": "In our tests in r²SCAN, a cell about twice as large moved 35 shifts at 16 charged defects by a mean 0.02 eV (1.5% of their mean size) and at most 0.08, and 12 shifts at 6 neutral ones by a mean 0.04 eV (6%) and at most 0.15, at a deep defect in silicon. A cutoff of 600 eV with harder PAW files for the light elements moved 20 shifts by a mean 0.01 eV (0.7%). Like atoms' core levels in the perfect cells differ by up to 0.04 eV, and mostly by under 0.01, so a shift of under 0.1 eV means little. Searching 61 defects again, with three times the random moves, found a lower state at 7 of their 183 stable charges (4%).", "notes": ["In the search for starts, another spin was too close to this closed shell to tell which is lower."], "lines": [{"line": "Zr 3d", "atom": "Zr1", "which": "the defect's own Zr", "neighbours_in_r²SCAN": "6 O at 2.07 to 2.17 Å and 1 Zr at 2.61 Å", "Bader_charge_in_r²SCAN_e": 2.09, "against": "the line of Zr_Al(+1) in the same crystal", "note": "With the hole the far atoms feel only part of the charge that they do of a hole in the perfect crystal (69% in r²SCAN, 68% in HSE06 and 71% in PBEsol). So some charge may have fallen towards that hole, or another final state may lie close by, and this shift is less sure.", "shift_eV": {"r²SCAN": -3.28, "HSE06": -3.53, "PBEsol": -2.99}, "agreement_between_methods": "The three methods agree on the sign. They span 0.54 eV, or 17% of their mean size.", "parts_in_r²SCAN_eV": {"initial_state": -2.74, "screening": -0.54}, "alignment_and_images_included_in_r²SCAN_eV": -0.26, "reference_sites_in_r²SCAN": [{"neighbours": "6 O at 1.98 to 2.15 Å", "Bader_charge_e": 2.63}]}, {"line": "O 1s", "atom": "O11", "which": "the O whose bonds the defect changes most, or one of several such, which is on or near a site of its own, 2.2 Å from the nearest part of the defect", "neighbours_in_r²SCAN": "2 Al at 1.83 Å and 2 Zr at 2.17 Å", "Bader_charge_in_r²SCAN_e": -1.54, "against": "the line of O in the perfect crystal", "shift_eV": {"r²SCAN": -0.43, "HSE06": -0.38, "PBEsol": -0.38}, "agreement_between_methods": "The three methods agree on the sign. They span 0.05 eV, or 13% of their mean size.", "parts_in_r²SCAN_eV": {"initial_state": -0.05, "screening": -0.38}, "alignment_and_images_included_in_r²SCAN_eV": 0.18, "reference_sites_in_r²SCAN": [{"neighbours": "4 Al at 1.86 to 1.97 Å", "Bader_charge_e": -1.67}]}], "structure_in_r²SCAN": {"shape": "One Zr lies on a 6-fold site of Al, with 6 O at 2.07 to 2.17 Å and 1 Zr at 2.61 Å. One Zr lies on a 6-fold site of Al, with 6 O at 2.07 to 2.17 Å and 1 Zr at 2.61 Å. Those two atoms are 2.61 Å apart.", "largest_force_eV_per_Å": 0.02, "triplet_above_the_closed_shell_at_this_structure_and_k_point_eV": 0.61, "nearest_and_most_shifted_atoms": {"columns": "atom, x, y and z (Å from the defect's middle), Bader charge (e), and initial-state shift (eV; Al 2p, O 1s and Zr 3d) from its own site in the perfect crystal, or for one of the defect's own atoms from its reference", "rows": ["Zr1 0.000 0.000 1.304 +2.09 -2.74", "Zr2 0.000 0.000 -1.304 +2.09 -2.73", "O3 -0.816 1.678 2.205 -1.60 -0.09", "O4 -1.046 -1.545 2.205 -1.60 -0.09", "O5 1.862 -0.133 2.205 -1.60 -0.09", "O6 -1.045 1.547 -2.204 -1.60 -0.09", "O7 -0.818 -1.678 -2.204 -1.60 -0.08", "O8 1.862 0.131 -2.204 -1.60 -0.09", "O9 0.870 1.503 0.000 -1.54 -0.05", "O10 -1.737 0.002 0.000 -1.54 -0.05", "O11 0.867 -1.505 0.000 -1.54 -0.05", "Al12 0.006 2.873 0.859 +2.51 -0.01", "Al13 2.485 -1.441 0.859 +2.51 -0.01", "Al14 -2.491 -1.431 0.859 +2.51 -0.01", "Al15 0.000 -2.873 -0.859 +2.51 -0.01", "Al16 2.489 1.437 -0.859 +2.51 -0.01", "O17 0.727 1.485 -4.317 -1.68 +0.08", "O18 0.727 -1.484 4.318 -1.68 +0.08"]}, "references": {"Zr_Al(+1)": "One Zr lies on a 6-fold site of Al, with 6 O at 1.98 to 2.15 Å."}, "primitive_cell_Å": ["-4.7596 0.0000 0.0000", "2.3798 -4.1219 0.0000", "-2.3798 1.3740 4.3321"], "supercell_matrix": [[-2, -3, -1], [0, 2, -1], [3, 0, -1]], "nearest_image_Å": 12.7}, "run_times": ["r²SCAN relaxation in VASP, with core levels and a triplet's single point, 2 runs (190 atoms): 645 to 839 s each on 16 vCPUs (AMD EPYC).", "r²SCAN relaxation of the perfect cell in VASP, with core levels and Bader charges (190 atoms): 284 s on 16 vCPUs (AMD EPYC).", "r²SCAN single point in VASP, and its Bader charges in critic2, 3 runs (190 atoms): 164 to 358 s each on 16 vCPUs (AMD EPYC, Intel Xeon).", "r²SCAN single points without a core hole and with each, in VASP, from a semilocal warm-up, 3 runs (190 atoms): 305 to 1,736 s each on 16 vCPUs (AMD EPYC).", "HSE06 single point without a core hole, in VASP, from a semilocal warm-up, 3 runs (190 atoms): 919 to 1,126 s each on 16 vCPUs (AMD EPYC).", "HSE06 single point with a core hole, in VASP, from a semilocal warm-up, 4 runs (190 atoms): 904 to 1,151 s each on 16 vCPUs (AMD EPYC, Intel Xeon).", "PBEsol single points without a core hole and with each, in VASP, from a semilocal warm-up, 3 runs (190 atoms): 247 to 607 s each on 16 vCPUs (AMD EPYC, Intel Xeon).", "PBEsol single point without a core hole, in VASP, from a semilocal warm-up (190 atoms): 63 s on 16 vCPUs (Intel Xeon)."]}